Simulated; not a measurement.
{"formula": "GeS", "space_group": "P2_1/m", "property": "dielectric response", "method": {"name": "r²SCAN perturbation theory for the field, and r²SCAN+rVV10 finite displacements for the vibrations, at 0 K", "program": "dft", "known_error": "In our tests against measurements, in r²SCAN, electronic permittivities of main-group and closed-shell compounds were typically 4% too high (65 crystals), and static ones from 20 to 40 were 16% off (20, mostly measured at room temperature)."}, "notes": ["The indices and the reflectance, at normal incidence, hold well below the gap and above the vibrations, and the polarisability is by Clausius and Mossotti's relation. A single permittivity is a mean over directions, and the single index and the reflectance follow from the mean electronic permittivity. The principal indices are listed lowest first, and the birefringence is their spread.", "Tensors have x along a and y in the plane of a and b, and a Born tensor is that of the atom at its site's listed position, with a row for each direction of the field.", "The listed frequencies are harmonic, at Γ and transverse, with each degenerate set given once. Stability away from Γ wasn't calculated."], "caution": "Some of these results are doubtful; see the notes after them.", "structure": {"cell": {"a": 4.495, "b": 3.636, "c": 5.639, "beta": 110.66}, "sites": [["Ge", "2e", 0.2421, 0.25, 0.389], ["S", "2e", 0.1326, 0.25, 0.7771]], "relaxed_in": "r²SCAN+rVV10", "starting_structure": "a calculated one from the Alexandria database"}, "values": {"static_permittivity": 24.2, "electronic_permittivity": 13.4, "ionic_permittivity": 10.7, "refractive_index": 3.66, "principal_refractive_indices": [2.759, 3.805, 4.26], "birefringence": 1.501, "reflectance_below_the_gap": 0.326, "electronic_polarisability_Å3_per_formula_unit": 8.29, "static_permittivity_tensor": [[22.5, 0, -1.84], [0, 40.2, 0], [-1.84, 0, 9.82]], "electronic_permittivity_tensor": [[14.5, 0, 0.44], [0, 18.1, 0], [0.44, 0, 7.64]], "born_charges_e": [{"site": "Ge", "mean": 2.83, "tensor": [[2.87, 0, -1.01], [0, 3.91, 0], [-0.17, 0, 1.7]]}, {"site": "S", "mean": -2.83, "tensor": [[-2.87, 0, 1.01], [0, -3.91, 0], [0.17, 0, -1.7]]}], "infrared_active_frequencies_cm-1": [189, 240, 287], "permittivity_that_each_adds": [7.34, 2.89, 0.51], "other_optical_frequencies_cm-1": [85, 116, 167, 229, 270, 319], "highest_polar_longitudinal_frequency_cm-1": 313}, "measured": ["Measured on GeS (Pnma): electronic permittivity 14.8 (along c).", "Measured on GeS (Pnma): refractive index 3.5 (single crystal, 298 K, zero-frequency limit, electronic part only).", "Measured on GeS (Pnma): refractive index 3.48 (at 589 nm).", "Measured on GeS (Pnma): refractive index 3.267 (at 589 nm).", "Measured on GeS (Pnma): static permittivity 25.1 (along c)."], "ground_state": {"method": "r²SCAN+rVV10", "program": "dft", "energy_above_hull_meV_per_atom": 50, "magnetic_order": "none"}, "notes_on_the_results": {"notes": ["The least direct gap is only 0.53 eV in r²SCAN+rVV10, whose gaps are usually too narrow, so the electronic permittivity and the figures that grow with it may be too large. In our tests r²SCAN's ε∞ was 7% above measurement in GaAs, but 29% in Cu₂O, whose band edge has d states.", "Of the 10.7 that the ions add to the mean permittivity, 7.34 comes from the vibration at 189 cm⁻¹ (kinetic energy 69% S and 31% Ge) and 2.89 from that at 240 cm⁻¹ (69% S and 31% Ge). The polar vibrations' mean frequency, weighted by what each adds and taken over inverse squares, is 202 cm⁻¹.", "The lowest optical vibration's kinetic energy is 90% Ge and 10% S, and the highest one's 76% S and 24% Ge.", "With so narrow a gap the electronic permittivity can be far off.", "The structure's symmetry forbids piezoelectricity.", "The remaining notes are on the crystal's structure and ground state.", "Another structure of this formula, a measured one (COD 2107064) in space group Pnma, whose strongest bonds, judged by their lengths, form layers, lies 30 meV per atom below the crystal.", "In r²SCAN+rVV10, a gap as narrow as this crystal's is often half the real one, or less."]}, "run_times": {"this_property": ["r²SCAN+rVV10 finite-difference Γ-point phonons with their ground state (4 atoms, 420 k-points): 29 s on 16 vCPUs (Intel Xeon).", "r²SCAN DFPT permittivity and Born charges with their ground state (4 atoms, 420 k-points, further k-points of its own for the field's response): 26 s on 16 vCPUs (AMD EPYC).", "Together these used 15 vCPU-minutes."]}}